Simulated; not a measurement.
{"formula": "Na2AmS3", "space_group": "C2/m", "property": "Bader charges", "method": {"name": "r²SCAN, with Bader's analysis of the density", "program": "our DFT code", "known_error": "In our tests on over 100 crystals, our DFT code's and VASP's mean charges of an element differed by 0.01 e in the median, and by about 0.3 e at most, in perchlorates, where our DFT code's match a calculation with all the electrons."}, "notes": ["A Bader charge is not an oxidation state: in a salt it's usually smaller, and in an alloy it also counts how the atoms share the space.", "Our own script averages the atoms' charges, and gives any maximum of the density on a bond between two like atoms of a non-metal or metalloid to those atoms.", "Electrons between the atoms, as in an electride, count as an atom's unless the density has a maximum there.", "The values leave out spin–orbit coupling.", "The remaining notes are on the crystal's structure and ground state.", "Nearly all the compounds of Am from which the hull is built are copies of like elements' compounds, so a missing competing phase is likelier than usual.", "A partly filled 5f shell has several states in r²SCAN, and a calculation can end in one that is up to 0.1 eV per atom above the lowest, with another gap and another ranking of the magnetic orders. In our tests against measurement, r²SCAN bound trivalent americium too weakly, by about 0.8 eV for each Am atom, and tetravalent by 0.4. So it can make americium divalent where it really isn't.", "The ground state's moments on americium are the spins alone, without the orbital moments that spin–orbit coupling brings. In trivalent americium, the usual kind, the orbital moment cancels the spin, so americium may really have no moment.", "r²SCAN puts the filled 5f levels of americium too high and the empty ones too low, which can close a gap, and then makes its magnetic order unreliable.", "r²SCAN can give a metal moments that are too large, or that the real one lacks, and can choose the wrong order."], "caution": "The crystal's structure or ground state is in some doubt; see the notes after the results.", "structure": {"cell": {"a": 6.985, "b": 12.087, "c": 6.931, "beta": 109.71}, "sites": [["Na", "2a", 0, 0, 0], ["Na", "2d", 0, 0.5, 0.5], ["Na", "4g", 0, 0.3398, 0], ["Am", "4h", 0, 0.1668, 0.5], ["S", "4i", 0.2235, 0, 0.7303], ["S", "8j", 0.2458, 0.1774, 0.2725]], "relaxed_in": "r²SCAN", "starting_structure": "a guess, made by putting other elements into another crystal's structure, with its cell estimated from like compounds, by learned potentials and a fit to DFT's volumes"}, "values": {"mean_charges_e": {"Na": 0.86, "Am": 1.8, "S": -1.18}, "mean_basin_volumes_Å3": {"Na": 9.4, "Am": 18.8, "S": 33.4}}, "ground_state": {"method": "r²SCAN", "program": "our DFT code", "energy_above_hull_meV_per_atom": 28, "magnetic_order": "ferromagnetic", "kind_of_order_is_decided_in_this_method": false}, "notes_on_the_results": {"notes": ["The remaining notes are on the crystal's structure and ground state.", "The magnetic order is undecided, since the lowest states are too close to rank with confidence."]}, "run_times": {"this_property": ["Our DFT code, r²SCAN single point with Bader charges (12 atoms, 288 k-points, spin-polarised): 24 s on 16 vCPUs (AMD EPYC)."]}}